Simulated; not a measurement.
{"formula": "C16H32Cl2Ga2N2O2", "space_group": "P-1", "property": "effective masses", "method": {"name": "r²SCAN+rVV10 without spin–orbit coupling or phonons, as the bare bands' conductivity masses, averaged over each edge's carriers at 300 K", "program": "The DFT code and BoltzTraP2 26.3.1"}, "notes": ["A carrier's mass is the harmonic mean over directions.", "The distance to the next band is the least at one k-point, among the states within 0.1 eV of the edge.", "A density-of-states mass gives the effective density of states at 300 K, and can lie under the conductivity mass where a band isn't parabolic.", "Values are capped at 50 mₑ. A heavier mass is only rough, and the interpolation's noise can make it far too light.", "Coordinates of k are in the reciprocal axes of the conventional cell.", "The remaining notes are on the crystal's structure and ground state.", "In a crystal of molecules, the gap in r²SCAN+rVV10 was typically 35 to 45% narrower than by G₀W₀ in our tests."], "structure": {"cell": {"a": 6.752, "b": 7.148, "c": 11.464, "alpha": 81.4, "beta": 87.57, "gamma": 76.3}, "sites": [["N", "2i", 0.071, 0.2333, 0.439], ["H", "2i", 0.0595, 0.7699, 0.1214], ["H", "2i", 0.0849, 0.8617, 0.4103], ["H", "2i", 0.1374, 0.3417, 0.7211], ["H", "2i", 0.1448, 0.271, 0.0624], ["H", "2i", 0.1739, 0.0181, 0.5769], ["H", "2i", 0.2119, 0.2145, 0.4005], ["H", "2i", 0.1565, 0.839, 0.7532], ["H", "2i", 0.1539, 0.8657, 0.9034], ["H", "2i", 0.2602, 0.5906, 0.0698], ["H", "2i", 0.2778, 0.5609, 0.462], ["H", "2i", 0.3135, 0.7341, 0.1717], ["H", "2i", 0.3515, 0.2625, 0.9606], ["H", "2i", 0.2307, 0.6317, 0.8604], ["H", "2i", 0.2954, 0.0449, 0.0329], ["H", "2i", 0.3426, 0.7006, 0.5617], ["H", "2i", 0.3726, 0.4463, 0.6031], ["Ga", "2i", 0.4822, 0.1857, 0.1745], ["C", "2i", 0.0165, 0.4682, 0.6935], ["C", "2i", 0.0325, 0.0792, 0.528], ["C", "2i", 0.0652, 0.6076, 0.6036], ["C", "2i", 0.1688, 0.5122, 0.2464], ["C", "2i", 0.1997, 0.6616, 0.1462], ["C", "2i", 0.2999, 0.1929, 0.0441], ["C", "2i", 0.2768, 0.5768, 0.5554], ["C", "2i", 0.2371, 0.784, 0.8362], ["O", "2i", 0.3205, 0.3664, 0.2763], ["Cl", "2i", 0.4772, 0.9236, 0.316]], "relaxed_in": "r²SCAN+rVV10", "starting_structure": "a measured one from the Crystallography Open Database"}, "values": {"electron_mass_mₑ": 8.7, "electron_masses_by_direction_mₑ": {"at 2° from b": 3.1, "at 28° from [10−1]": "over 50", "at 14° from [101]": "over 50"}, "electron_density_of_states_mass_mₑ": 8.4, "effective_density_of_conduction_states_at_300_K_per_cm3": 6.1e+20, "conduction_bottom_at": "zone-boundary point k = (0.5, 0.5, 0.5)", "distance_to_the_next_conduction_band_eV": 0.14, "hole_mass_mₑ": 12, "hole_masses_by_direction_mₑ": {"along b": 4.7, "at 11° from the normal to the ab plane": 46, "at 12° from the normal to the bc plane": "over 50"}, "hole_density_of_states_mass_mₑ": 10, "effective_density_of_valence_states_at_300_K_per_cm3": 8.3e+20, "valence_top_at": "zone-boundary point k = (0.5, 0, 0)", "distance_to_the_next_valence_band_eV": 0.13}, "ground_state": {"method": "r²SCAN+rVV10", "program": "dft", "energy_above_hull_meV_per_atom": 143, "magnetic_order": "none"}, "notes_on_the_results": {"notes": ["Electrons, whose edge lies at the zone-boundary point k = (0.5, 0.5, 0.5): 3.10 mₑ at 2° from b, 63 at 28° from [10−1] and 130 at 14° from [101], with a harmonic mean of 8.66. Their density-of-states mass, with all bands and valleys, is 8.35 mₑ. At the edge's own wavevector, the next band lies 0.41 eV higher. Among the states within 0.1 eV of the edge, that vertical distance falls to about 0.14 eV.", "Holes, whose edge lies at the zone-boundary point k = (0.5, 0, 0): 4.70 mₑ along b, 45.7 at 11° from the normal to the ab plane and 96 at 12° from the normal to the bc plane, with a harmonic mean of 12.2. Their density-of-states mass, with all bands and valleys, is 10.3 mₑ. At the edge's own wavevector, the next band lies 0.37 eV lower. Among the states within 0.1 eV of the edge, that vertical distance falls to about 0.13 eV.", "The remaining notes are on the crystal's structure and ground state.", "Its volume ends 7% smaller than in the measured structure from which it began. The calculation leaves out thermal and zero-point expansion."], "on_the_method": {"known_error": "We have no test on crystals of molecules or on bands as narrow as its electrons' and holes', whose masses depend strongly on the functional, and whose real carriers often hop as small polarons."}}, "run_times": {"this_property": ["r²SCAN+rVV10 single point with band energies, 5 runs (56 atoms, 18 k-points): from 7 s (bands at 1 k-point) to 46 s (bands at 320 k-points) on 16 vCPUs (AMD EPYC), summing to 2.6 min.", "BoltzTraP2, band interpolation and Boltzmann transport (56 atoms, 6 bands, 317 irreducible k-points): 5 s on 4 vCPUs (AMD EPYC).", "Together these used 42 vCPU-minutes."]}}